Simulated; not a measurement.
{"formula": "BeSiN2", "space_group": "I-42d", "property": "quasiparticle band gap", "method": {"name": "G₀W₀ from r²SCAN, without phonons or spin–orbit coupling", "program": "dft", "known_error": "In our tests on 44 semiconductors without heavy atoms, none an oxide, G₀W₀ from r²SCAN missed the measured band gap by 0.15 eV on average, and was more often too wide."}, "notes": ["Excitons absorb light below this gap: by some tens of meV in a covalent semiconductor, by up to several tenths of an eV in an oxide, and by 1 to 4 eV where molecular ions or separate groups, such as NO₂⁻ or VO₄³⁻, hold them.", "The DFT code gives the quasiparticle levels, and our own scripts extrapolate them in plane waves and k-points and interpolate them onto a denser mesh of k-points.", "Coordinates of k are in the reciprocal axes of the conventional cell."], "caution": "Some of these results are doubtful; see the notes after them.", "structure": {"cell": {"a": 4.051, "c": 8.116}, "sites": [["Be", "4a", 0, 0, 0], ["Si", "4b", 0, 0, 0.5], ["N", "8d", 0.2558, 0.25, 0.125]], "relaxed_in": "r²SCAN", "starting_structure": "a calculated one from the Alexandria database"}, "values": {"band_gap_eV": 5.72, "gap_type": "direct, or nearly so", "valence_top_at": "Γ", "conduction_bottom_at": "Γ", "least_direct_gap_eV": 5.72, "numerical_error_eV": 0.07, "quasiparticle_weight_at_valence_top": 0.81, "quasiparticle_weight_at_conduction_bottom": 0.85, "gap_between_the_same_states_in_r²SCAN_eV": 4.2, "gap_between_the_same_states_with_bare_exchange_eV": 12.2}, "ground_state": {"method": "r²SCAN", "program": "dft", "energy_above_hull_meV_per_atom": 0, "band_gap_eV": 4.2, "magnetic_order": "none"}, "notes_on_the_results": {"notes": ["Those differ slightly, which adds to the error of any difference between the runs, and can by itself fail a check.", "Other k-points, in another valley or along a flat band, lie so near an edge in energy that whether the gap is direct is too close to tell. Taken at face value, the valence band is 0.05 eV lower at a point near k = (0.2, 0.2, 0) than at Γ.", "On 128 k-points, with the screening and the empty bands cut off at 100 eV, G₀W₀'s gap is an unconverged 5.15 eV. Extrapolating the mesh, from 32 and 128 points, changes that by −0.01 eV. Extrapolating the basis, by runs with harder PAW files and cutoffs of up to 400 eV on a coarser mesh, and by a remainder that is fitted to higher cutoffs in small cells, changes it by +0.58 eV. The numerical error is about ±0.07 eV, mostly from the basis."]}, "run_times": {"this_property": ["G₀W₀@r²SCAN quasiparticle energies with their ground state, 3 runs (8 atoms, 167 bands, 100 eV screening cutoff): from 6 s (2×2×2 k-mesh) to 26 s (128 k-points) on 4 vCPUs (AMD EPYC), summing to 42 s.", "G₀W₀@r²SCAN quasiparticle energies with their ground state, 3 runs (8 atoms, 2×2×2 k-mesh): from 22 s (338 bands, 165 eV screening cutoff) to 4.1 min (1,227 bands, 400 eV screening cutoff) on 4 vCPUs (AMD EPYC), summing to 5.5 min.", "r²SCAN single point with band energies (8 atoms, 128 k-points, bands at 15 k-points): 5 s on 4 vCPUs (AMD EPYC).", "Together these used 25 vCPU-minutes."]}}